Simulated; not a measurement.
{"formula": "BaBe2MnCl8", "space_group": "R-3", "property": "relaxed structure and formation energy", "method": {"name": "r²SCAN+U (U = 1.7 eV on Mn)", "program": "dft", "known_error": "On oxides and halides with a U in our tests, it missed measured formation enthalpies by 0.03 eV per atom and volumes by 1% on average. Its competing phases and elements may have used any of our builds. Put on one zero, their energies agreed within 0.13 meV per atom in nine of ten, but about one magnetic run in fifty ended in another state."}, "notes": ["A learned potential took the relaxation's first steps, and DFT finished it. No distortion of lower symmetry was looked for, except any that an order of spins or orbitals brings, so the crystal may be unstable against one.", "The hull is built from a list of measured and predicted phases of these elements, in the same method. Most of those were relaxed by a learned potential and then loosely by DFT, which in a few left the potential's cell as it was.", "The energies of the metals with a U, and of O₂, F₂ and Cl₂, each have a shift that is fitted to measured formation enthalpies.", "A label such as Cl1 counts that element's sites, in the structure's order.", "The formation energy is relative to bcc Ba, hcp Be, Mn's fitted energy and Cl₂'s fitted energy.", "Our list of phases has no other structure of this formula, so none was compared.", "In our tests on five chlorides and bromides, the gap in r²SCAN with a U was up to 1.5 eV too narrow.", "r²SCAN+U can choose the wrong magnetic order, or give one to a crystal that really has none."], "caution": "Some of these results are doubtful; see the notes after them.", "values": {"formation_energy_eV_per_atom": -1.943, "energy_above_hull_meV_per_atom": 24, "band_gap_eV": 4.72, "gap_is_direct": false, "least_direct_gap_eV": 5.19, "density_g_per_cm3": 3.06, "volume_Å3_per_atom": 22.31, "magnetic_order": "ferromagnetic", "kind_of_order_is_decided_in_this_method": false, "net_moment_μB_per_formula_unit": 5.0, "dimensions_of_bonding": 3, "is_polar": false, "nearest_neighbours_Å": {"Be–Cl": 2.02, "Mn–Cl": 2.56, "Ba–Cl": 3.43}, "neighbours": {"Ba": "12 Cl (6 at 3.43 and 6 at 3.46 Å) [BaCl₁₂ cuboctahedron]", "Be": "4 Cl (1 at 2.02 and 3 at 2.03 Å) [BeCl₄ tetrahedron]", "Mn": "6 Cl at 2.56 Å [MnCl₆ octahedron]", "Cl1": "1 Be at 2.02 Å and 3 Ba at 3.46 Å", "Cl2": "1 Be at 2.03 Å, 1 Mn at 2.56 Å and 1 Ba at 3.43 Å"}, "lowest_mixture_of_other_formulas": [{"formula": "BaBeCl4", "space_group": "P2_1/c", "share_of_atoms": 0.5, "formation_energy_eV_per_atom": -2.298, "structure_is_by_analogy": true}, {"formula": "BeCl2", "space_group": "I4_1/acd", "share_of_atoms": 0.25, "formation_energy_eV_per_atom": -1.635, "structure_is_from": "the Materials Project"}, {"formula": "MnCl2", "space_group": "R-3m", "share_of_atoms": 0.25, "formation_energy_eV_per_atom": -1.637, "structure_is_from": "the Materials Project"}], "energy_above_that_mixture_meV_per_atom": 24}, "structure": {"cell": {"a": 5.992, "c": 25.83}, "sites": [["Ba", "3a", 0, 0, 0], ["Be", "6c", 0, 0, 0.2481], ["Mn", "3b", 0, 0, 0.5], ["Cl", "6c", 0, 0, 0.3262], ["Cl", "18f", 0.0068, 0.3269, 0.7746]], "relaxed_in": "r²SCAN+U (U = 1.7 eV on Mn)", "before_relaxation": {"source": "a calculated one from the Alexandria database", "space_group": "R-3", "cell": {"a": 6.031, "c": 26.183}, "sites": [["Ba", "3a", 0, 0, 0], ["Be", "6c", 0, 0, 0.2469], ["Mn", "3b", 0, 0, 0.5], ["Cl", "6c", 0, 0, 0.3243], ["Cl", "18f", 0.0023, 0.3239, 0.7751]]}}, "notes_on_the_results": {"notes": ["Another state ties with parallel spins, which are shown by convention.", "The lowest orders that were compared lie within 1 meV per magnetic atom of each other, so in this method the crystal would order only below about 10 K, if at all, unless other pairs of spins couple more strongly.", "Through its 12 Cl, Ba shares edges with 6 Ba and 6 Be, and corners with 6 Mn. Through its 4 Cl, Be shares edges with 3 Ba, and corners with 3 Mn. Through its 6 Cl, Mn shares corners with 6 Ba and 6 Be.", "The magnetic order is undecided, since the lowest states are too close to rank with confidence.", "The gap depends on the order: in r²SCAN+U and on the same k-points, another state, with opposed spins and no net moment, has a gap that is 0.14 eV wider.", "Occupations of the d shells' natural orbitals, out of 1 for each spin, with U = 1.7 eV on Mn: Mn, majority 1.00 × 3, 0.99 × 2 and minority 0.09 × 2, 0.03, 0.02 × 2.", "The band gap runs from the top of the valence bands at the zone-boundary point k = (0.5, 0, 0.5) in the majority spin to the bottom of the conduction bands at the zone-boundary point k = (0, 0.5, 1) in the other. The least direct gap within one spin lies at the zone-boundary point k = (0, 0.5, 1). Here k is in the reciprocal axes of the conventional cell."]}, "run_times": {"relaxation_and_ground_state": ["The learned potential PET-OMat, first guess at the structure, which DFT may not use (12 atoms): 12 s on 4 vCPUs (AMD EPYC).", "r²SCAN+U single point, 4 runs (spin-polarised): from 6 s (12 atoms, 32 k-points, light settings) to 18 s (12 atoms, 32 k-points) on 4 vCPUs (Intel Xeon), summing to 46 s.", "r²SCAN+U single point, 5 runs (spin-polarised): from 10 s (12 atoms, 196 k-points) to 38 s (24 atoms, 100 k-points) on 16 vCPUs (Intel Xeon), summing to 90 s.", "r²SCAN+U relaxation (12 atoms, 32 k-points, spin-polarised, 5 steps): 9 s on 16 vCPUs (Intel Xeon).", "r²SCAN+U single point with band energies, 2 runs (12 atoms, 200 k-points, spin-polarised): 17 s (bands at 50 k-points) and 21 s (bands at 44 k-points) on 16 vCPUs (Intel Xeon).", "Together these used 40 vCPU-minutes."]}}